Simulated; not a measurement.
{"formula": "Co2Ta9S6", "space_group": "P-62m", "property": "relaxed structure and formation energy", "method": {"name": "r²SCAN", "program": "dft", "known_error": "On magnetic metals in our tests, it missed measured formation enthalpies by 0.08 eV per atom and volumes by 2% on average. Its competing phases and elements may have used any of our builds. Put on one zero, their energies agreed within 0.13 meV per atom in nine of ten, but about one magnetic run in fifty ended in another state."}, "notes": ["A learned potential took the relaxation's first steps, and DFT finished it. No distortion of lower symmetry was looked for, except any that an order of spins or orbitals brings, so the crystal may be unstable against one.", "The values with spin–orbit coupling rest on a further run, with no atom moved and the spins started along c. All the others leave it out.", "The hull is built from a list of measured and predicted phases of these elements, in the same method. Most of those were relaxed by a learned potential and then loosely by DFT, which in a few left the potential's cell as it was.", "In our tests the cohesive energies of 22 transition metals missed by 0.4 eV per atom on average, and a compound carries its elements' errors in proportion.", "The states at the Fermi level are averaged over about 0.1 eV.", "A label such as Ta1 counts that element's sites, in the structure's order.", "Our list of phases has no other structure of this formula, so none was compared.", "The relaxed crystal is itself among the listed phases, one from the Materials Project.", "r²SCAN can give a metal moments that are too large, or that the real one lacks, and can choose the wrong order."], "caution": "Some of these results are doubtful; see the notes after them.", "structure": {"cell": {"a": 10.224, "c": 3.346}, "sites": [["Co", "2c", "1/3", "2/3", 0], ["Ta", "3f", 0.4556, 0, 0], ["Ta", "6k", 0.2002, 0.737, 0.5], ["S", "3f", 0.7037, 0, 0], ["S", "3g", 0.2728, 0, 0.5]], "relaxed_in": "r²SCAN", "before_relaxation": {"source": "a calculated one from the Materials Project", "space_group": "P-62m", "cell": {"a": 10.16, "c": 3.332}, "sites": [["Co", "2c", "1/3", "2/3", 0], ["Ta", "3f", 0.457, 0, 0], ["Ta", "6k", 0.202, 0.7367, 0.5], ["S", "3f", 0.705, 0, 0], ["S", "3g", 0.2739, 0, 0.5]]}}, "values": {"formation_energy_eV_per_atom": -0.827, "energy_above_hull_meV_per_atom": 0, "cohesive_energy_eV_per_atom": 6.64, "band_gap_eV": 0.0, "states_at_fermi_level_per_eV_per_atom": 0.39, "unenhanced_sommerfeld_coefficient_mJ_per_K2_per_mol_of_atoms": 0.93, "density_g_per_cm3": 10.63, "volume_Å3_per_atom": 17.82, "magnetic_order": "antiferromagnetic", "kind_of_order_is_decided_in_this_method": true, "net_moment_μB_per_formula_unit": 0.0, "formation_energy_with_spin_orbit_eV_per_atom": -0.828, "band_gap_with_spin_orbit_eV": 0.0, "states_at_fermi_level_with_spin_orbit_per_eV_per_atom": 0.41, "dimensions_of_bonding": 3, "is_polar": false, "nearest_neighbours_Å": {"Ta–S": 2.41, "Co–Ta": 2.48}, "neighbours": {"Co": "9 Ta (6 at 2.48 and 3 at 2.99 Å)", "Ta1": "3 S (2 at 2.51 and 1 at 2.54 Å), 2 Co at 2.99 Å and 10 Ta (4 at 3.06, 4 at 3.13 and 2 at 3.35 Å)", "Ta2": "3 S (1 at 2.41 and 2 at 2.53 Å), 2 Co at 2.48 Å and 9 Ta at 3.06 to 3.55 Å", "S1": "5 Ta (4 at 2.53 and 1 at 2.54 Å)", "S2": "4 Ta (2 at 2.41 and 2 at 2.51 Å)"}, "shortest_distances_of_other_pairs_Å": {"Co–Co": 3.35}, "lowest_mixture_of_other_formulas": [{"formula": "Ta3S2", "space_group": "Aem2", "share_of_atoms": 0.529, "formation_energy_eV_per_atom": -0.88, "structure_is_from": "the Materials Project"}, {"formula": "TaCo", "space_group": "Pm-3m", "share_of_atoms": 0.235, "formation_energy_eV_per_atom": -0.207, "structure_is_from": "the Materials Project"}, {"formula": "Ta2S3", "space_group": "P6_322", "share_of_atoms": 0.235, "formation_energy_eV_per_atom": -1.215, "structure_is_by_analogy": true}], "energy_above_that_mixture_meV_per_atom": -27}, "measured": ["Measured at an unlisted temperature: a = 10.244 Å and c = 6.574 Å (Harbrecht, Journal of the Less-Common Metals 124, 125, 1986; COD 1530056). The relaxed volume is 1.4% larger. The relaxed crystal is more symmetric than the measured one: its cell's shape differs by strains of up to 1.3%, and its atoms are displaced by up to 0.19 Å. The measured crystal has twice as many atoms in its primitive cell."], "notes_on_the_results": {"notes": ["Through its 3 S, Ta1 shares corners with 10 Ta (Ta–S–Ta 74 to 84°). Through its 3 S, Ta2 shares an edge with 1 Ta, and corners with 9 Ta (Ta–S–Ta 74 to 151°). That count leaves out Co.", "The formation energy is relative to ferromagnetic fcc Co (lower in r²SCAN than its usual form), bcc Ta and orthorhombic S₈.", "In its magnetic order, a distortion shifts atoms by up to 0.01 Å, which is averaged out in the structure that is given."]}, "run_times": {"relaxation_and_ground_state": ["r²SCAN single point, 2 runs (spin-polarised): 3 s (17 atoms, 63 k-points) and 4 s (34 atoms, 96 k-points, light settings) on one H100 GPU.", "r²SCAN single point, 4 runs (17 atoms): from 20 s (192 k-points, light settings) to 2.9 min (192 k-points, spin-polarised, light settings) on 4 vCPUs, summing to 6.8 min.", "r²SCAN single point, 20 runs (spin-polarised): from 14 s (17 atoms, 192 k-points, light settings) to 4.2 min (34 atoms, 160 k-points) on 16 vCPUs, summing to 21 min.", "r²SCAN relaxation, 4 runs (spin-polarised): from 5 s (17 atoms, 375 k-points, 5 steps) to 7 s (34 atoms, 72 k-points, 6 steps) on one H100 GPU, summing to 22 s.", "r²SCAN relaxation, 6 runs (17 atoms): from 15 s (176 k-points, 5 steps) to 58 s (176 k-points, spin-polarised, 9 steps) on 16 vCPUs, summing to 4.1 min.", "r²SCAN single point (17 atoms, 176 k-points, spin-polarised, light settings): 24 s on 16 vCPUs (AMD EPYC).", "r²SCAN relaxation, 2 runs (34 atoms, 54 k-points, spin-polarised, 8 steps): 27 to 39 min each on 16 vCPUs (AMD EPYC).", "r²SCAN single point with band energies (34 atoms, 160 k-points, bands at 77 k-points, spin-polarised): 2.1 min on 16 vCPUs (AMD EPYC 9R45).", "r²SCAN single point with density of states (34 atoms, 45 k-points, 360-point k-mesh for the density of states, spin-polarised): 6 s on one H100 GPU.", "r²SCAN+SOC single point with density of states (34 atoms, 45 k-points, 360-point k-mesh for the density of states): 31 min on 16 vCPUs (AMD EPYC).", "Together these used 34 vCPU-hours and 36 s of an H100."]}}